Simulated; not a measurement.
{"formula": "FePd", "space_group": "P4/mmm", "property": "relaxed structure and formation energy", "method": {"name": "r²SCAN", "program": "dft", "known_error": "On magnetic metals in our tests, it missed measured formation enthalpies by 0.08 eV per atom and volumes by 2% on average."}, "notes": ["A learned potential took the relaxation's first steps, and DFT finished it. No distortion of lower symmetry was looked for, except any that an order of spins or orbitals brings, so the crystal may be unstable against one.", "The hull is built from a list of measured and predicted phases of these elements, in the same method. Most of those were relaxed by a learned potential and then loosely by DFT, which in a few left the potential's cell as it was.", "In our tests the cohesive energies of 22 transition metals missed by 0.4 eV per atom on average, and a compound carries its elements' errors in proportion.", "The states at the Fermi level are averaged over about 0.1 eV.", "The formation energy is relative to ferromagnetic bcc Fe and fcc Pd (ferromagnetic in r²SCAN, unlike the real metal; the moments lower it by about 10 meV per atom).", "r²SCAN puts the magnetic metals Cr, Fe and Co too low in energy beside many of their compounds, so one that has been made can seem unstable, most of all where that element is among its competing phases. In our tests, the formation energies of CoSb, Co₂P, Zr₂Co, HfCo₂, FeGe, FeSi and Cr₃Si lay about 0.1 to 0.2 eV per atom above measured ones, but those of Pt's alloys with Cr or Fe (CrPt₃, FePt, FePt₃ and Fe₃Pt) lay about as far below.", "r²SCAN can give a metal moments that are too large, or that the real one lacks, and can choose the wrong order."], "structure": {"cell": {"a": 2.706, "c": 3.738}, "sites": [["Fe", "1a", 0, 0, 0], ["Pd", "1d", 0.5, 0.5, 0.5]], "relaxed_in": "r²SCAN", "before_relaxation": {"source": "a calculated one from the Materials Project", "space_group": "P4/mmm", "cell": {"a": 2.711, "c": 3.738}, "sites": [["Fe", "1a", 0, 0, 0], ["Pd", "1d", 0.5, 0.5, 0.5]]}}, "values": {"formation_energy_eV_per_atom": -0.118, "energy_above_hull_meV_per_atom": 3, "cohesive_energy_eV_per_atom": 4.5, "band_gap_eV": 0.0, "states_at_fermi_level_per_eV_per_atom": 0.61, "unenhanced_sommerfeld_coefficient_mJ_per_K2_per_mol_of_atoms": 1.43, "density_g_per_cm3": 9.84, "volume_Å3_per_atom": 13.69, "magnetic_order": "ferromagnetic", "kind_of_order_is_decided_in_this_method": true, "net_moment_μB_per_formula_unit": 3.49, "dimensions_of_bonding": 3, "is_polar": false, "nearest_neighbours_Å": {"Fe–Pd": 2.68}, "neighbours": {"Fe": "8 Pd at 2.68 Å and 4 Fe at 2.71 Å [cuboctahedron]", "Pd": "8 Fe at 2.68 Å and 4 Pd at 2.71 Å [cuboctahedron]"}, "lowest_mixture_of_other_formulas": [{"formula": "FePd2", "space_group": "I4/mmm", "share_of_atoms": 0.75, "formation_energy_eV_per_atom": -0.161, "structure_is_from": "Alexandria"}, {"formula": "Fe", "share_of_atoms": 0.25}], "energy_above_that_mixture_meV_per_atom": 3}, "measured": ["The measured magnetic order is ferromagnetic, at 300 K, from magnetic hysteresis loops, on a film (Stellhorn et al., arXiv:2604.02824, 2026).", "The measured ordered moment of its Fe atoms is 3.01 μB, extrapolated from room temperature to 0 K, by neutron diffraction (quoted by Burzo and Vlaic, Journal of Optoelectronics and Advanced Materials, 2010).", "The measured ordered moment of its Pd atoms is 0.3 μB, extrapolated from room temperature to 0 K, by neutron diffraction (quoted by Burzo and Vlaic, Journal of Optoelectronics and Advanced Materials, 2010).", "The measured Curie temperature is 757 K (quoted by Stellhorn et al., arXiv:2604.02824, 2026).", "The measured direction of the moments is along c (quoted by Perzanowski et al., arXiv:1202.1419, 2012).", "The measured magnetocrystalline anisotropy constant is 1.8 MJ/m³ (quoted by Goo, thesis, 2007).", "The measured hardness is 2.94 GPa, a Vickers hardness, under a load of 300 g, by microindentation, on an annealed polycrystal (Chbihi et al., arXiv:1203.6456, 2012).", "The measured temperature of disordering is about 950 K, by neutron diffraction, on a single crystal (Mehaddene et al., Physical Review B, 2004).", "The measured elastic constants are C₃₃ = 239 GPa and C₄₄ = 95 ± 5 GPa, at 300 K, by inelastic neutron scattering, on a single crystal (Mehaddene et al., Physical Review B, 2004). In a magnet, the spins and their domains can soften a measured modulus.", "The measured elastic constant C₁₃ is 143 GPa, at about 300 K, on a single crystal (quoted by Nieves et al., arXiv:2009.01638, 2020). In a magnet, the spins and their domains can soften a measured modulus.", "A real order can be non-collinear, or repeat over a longer distance than any of the few arrangements that are calculated.", "An ordered moment that is measured by neutrons includes the orbital part, and in an antiferromagnet is lowered by zero-point fluctuations of the spins, while a calculated one is the spin within a sphere.", "Measured on Fe0.5Pd0.5 (alloy, Fm-3m): saturation moment per atom 1.586 μB.", "Measured on FePd (disordered fcc, Fm-3m): saturation moment per atom 1.5 μB (298 K, atomically disordered)."], "notes_on_the_results": {"notes": ["Learned potentials relaxed some other structures of this formula and put them higher, and DFT didn't calculate them. The nearest is in space group Pm-3m, and is estimated to lie about 100 meV per atom higher.", "The relaxed crystal is itself among the listed phases, one from the Materials Project, and the Materials Project or the COD lists a sample in its space group."]}, "run_times": {"relaxation_and_ground_state": ["r²SCAN single point, 14 runs: from 2 s (2 atoms, 2,592 k-points, light settings) to 31 s (8 atoms, 784 k-points, spin-polarised) on 4 vCPUs (AMD EPYC), summing to 2.9 min.", "r²SCAN single point (8 atoms, 648 k-points, spin-polarised, light settings): 43 s on 16 vCPUs (AMD EPYC).", "r²SCAN relaxation, 4 runs (spin-polarised): from 14 s (4 atoms, 686 k-points, 2 steps) to 60 s (2 atoms, 3,042 k-points, 5 steps) on 4 vCPUs, summing to 2.5 min.", "r²SCAN relaxation, 3 runs (spin-polarised): from 14 s (2 atoms, 7,514 k-points, 4 steps) to 31 s (4 atoms, 3,888 k-points, 5 steps) on 16 vCPUs (AMD EPYC), summing to 76 s.", "r²SCAN single point with band energies (2 atoms, 7,514 k-points, bands at 603 k-points, spin-polarised): 30 s on 4 vCPUs (AMD EPYC).", "Together these used 55 vCPU-minutes."]}}